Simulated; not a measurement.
{"formula": "Y2Mn3Sb3O14", "space_group": "C2/m", "property": "electronic permittivity and Born charges", "method": {"name": "HSE06 perturbation theory, with the ions held, on the structure from r²SCAN+U (U = 1.7 eV on Mn), in its magnetic order", "program": "dft", "known_error": "In our tests of HSE06 on 15 magnetic insulators, beside four in which it gave no value or didn't finish, the electronic permittivity was typically 6% from the measured one, and no crystal's mean error was much over 10%, except in two compounds of Eu, whose values were 20 and 51% too high."}, "notes": ["The indices and the reflectance, at normal incidence, hold well below the gap and above the vibrations, and the polarisability is by Clausius and Mossotti's relation. A single permittivity is a mean over directions, and the single index and the reflectance follow from the mean electronic permittivity. The principal indices are listed lowest first, and the birefringence is their spread.", "Tensors have x along a and y in the plane of a and b, and a Born tensor is that of the atom at its site's listed position, with a row for each direction of the field. An element's sites are numbered in the structure's order.", "The values leave out spin–orbit coupling.", "The remaining notes are on the crystal's structure and ground state.", "In our tests on oxides of divalent Mn or Ni, the gap in r²SCAN with a U was mostly too narrow, by up to 1.8 eV.", "r²SCAN+U can choose the wrong magnetic order, or give one to a crystal that really has none."], "caution": "Some of these results are doubtful; see the notes after them.", "structure": {"cell": {"a": 12.189, "b": 7.268, "c": 7.208, "beta": 123.96}, "sites": [["Y", "4e", 0.25, 0.25, 0], ["Mn", "2a", 0, 0, 0], ["Mn", "2c", 0, 0, 0.5], ["Mn", "2d", 0, 0.5, 0.5], ["Sb", "2b", 0, 0.5, 0], ["Sb", "4f", 0.25, 0.25, 0.5], ["O", "4i", 0.1163, 0, 0.8695], ["O", "4i", 0.1732, 0, 0.4385], ["O", "4i", 0.4072, 0, 0.1445], ["O", "8j", 0.123, 0.294, 0.1759], ["O", "8j", 0.1287, 0.304, 0.5887]], "relaxed_in": "r²SCAN+U (U = 1.7 eV on Mn)", "starting_structure": "a calculated one from the Alexandria database"}, "values": {"electronic_permittivity": 4.03, "refractive_index": 2.01, "principal_refractive_indices": [1.966, 2.027, 2.027], "birefringence": 0.061, "reflectance_below_the_gap": 0.112, "electronic_polarisability_Å3_per_formula_unit": 31.7, "electronic_permittivity_tensor": [[4.1, 0, 0.04], [0, 4.11, 0], [0.04, 0, 3.87]], "born_charges_e": [{"site": "Y", "mean": 3.87, "tensor": [[3.76, -0.06, 0.13], [0.08, 4.11, 0], [-0.07, 0.11, 3.72]]}, {"site": "Mn1", "mean": 2.51, "tensor": [[2.64, 0, -0.14], [0, 2.48, 0], [-0.08, 0, 2.4]]}, {"site": "Mn2", "mean": 2.56, "tensor": [[2.56, 0, 0.02], [0, 2.51, 0], [-0.03, 0, 2.62]]}, {"site": "Mn3", "mean": 3.47, "tensor": [[3.58, 0, 0.61], [0, 3.72, 0], [0.45, 0, 3.12]]}, {"site": "Sb1", "mean": 4.9, "tensor": [[4.9, 0, 0.25], [0, 5.11, 0], [0.59, 0, 4.69]]}, {"site": "Sb2", "mean": 5.07, "tensor": [[5.05, -0.07, -0.14], [-0.14, 5.15, 0.03], [0.01, -0.01, 5.01]]}, {"site": "O1", "mean": -2.37, "tensor": [[-2.34, 0, -0.1], [0, -2.6, 0], [-0.06, 0, -2.18]]}, {"site": "O2", "mean": -2.23, "tensor": [[-1.97, 0, -0.08], [0, -3.09, 0], [-0.11, 0, -1.63]]}, {"site": "O3", "mean": -2.15, "tensor": [[-2.32, 0, 0.13], [0, -1.92, 0], [0.18, 0, -2.2]]}, {"site": "O4", "mean": -2.27, "tensor": [[-1.93, 0.32, -0.2], [0.38, -2.16, 0.43], [-0.22, 0.48, -2.7]]}, {"site": "O5", "mean": -2.19, "tensor": [[-2.58, 0.71, 0.04], [0.72, -2.12, 0.23], [0.01, 0.23, -1.87]]}]}, "ground_state": {"method": "r²SCAN+U", "program": "dft", "energy_above_hull_meV_per_atom": 9, "magnetic_order": "ferrimagnetic", "kind_of_order_is_decided_in_this_method": false}, "notes_on_the_results": {"notes": ["Those differ slightly, which adds to the error of any difference between the runs, and can by itself fail a check.", "The field's k-mesh was a little too coarse. So HSE06's response is corrected by half of the change that PBEsol+U shows from that mesh to a converged one, since HSE06's electronic permittivity changed by about that share in our tests. Uncorrected, the mean electronic permittivity is 3.99.", "Where the gap without exact exchange is narrow or closed, as it is here, HSE06's electronic permittivity can be far off.", "The structure's stability wasn't tested in HSE06. In r²SCAN+U a vibration at Γ is imaginary, at 34i cm⁻¹.", "The remaining notes are on the crystal's structure and ground state.", "The magnetic order is undecided, since the lowest states are too close to rank with confidence.", "The gap depends on the order: in r²SCAN+U and on the same k-points, another state, with opposed spins and no net moment, has a gap that is 0.08 eV wider."]}, "run_times": {"this_property": ["HSE06 single point (22 atoms, 16 k-points, spin-polarised): 1.9 min on 16 vCPUs (Intel Xeon).", "HSE06 DFPT permittivity and Born charges with their ground state (22 atoms, 16 k-points, spin-polarised): 37 min on 32 vCPUs (Intel Xeon).", "PBEsol+U single point, 4 runs (22 atoms, spin-polarised): from 21 s (24 k-points, light settings) to 31 s (48 k-points) on 4 vCPUs (Intel Xeon), summing to 1.8 min.", "PBEsol+U single point (22 atoms, 144 k-points, spin-polarised): 27 s on 16 vCPUs (Intel Xeon).", "PBEsol+U search for the lowest filling of the orbitals, 2 runs (22 atoms, 2×2×2 k-mesh, spin-polarised, light settings): 18 to 22 s each on 4 vCPUs (Intel Xeon).", "PBEsol+U single point with band energies, 3 runs (22 atoms, 144 k-points, spin-polarised): from 9 s (bands at 15 k-points) to 62 s (bands at 79 k-points) on 16 vCPUs, summing to 82 s.", "PBEsol+U DFPT permittivity and Born charges with their ground state (22 atoms, 16 k-points, spin-polarised): 2.2 min on 16 vCPUs (Intel Xeon).", "PBEsol+U DFPT permittivity and Born charges with their ground state (22 atoms, 96 k-points, further k-points of its own for the field's response, spin-polarised): 3.0 min on 16 vCPUs (Intel Xeon).", "Together these used 22 vCPU-hours."]}}